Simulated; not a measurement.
{"formula": "Ca2InO3F", "space_group": "P4/nmm", "property": "orbital make-up of the electronic states", "method": {"name": "r²SCAN, with Löwdin's projections of the states", "program": "our DFT code", "known_error": "In our tests on 61 crystals, our DFT code and VASP agreed within 0.05 eV on a centre and 1 point on a share nine times in ten, but another choice of orbitals often changes a share by 10 to 60% of itself, and typically moves a centre by 0.1 eV, or by 0.3 for an early metal's d and 0.7 for a metal's p."}, "notes": ["Our DFT code projects the states on free atoms' orbitals, made orthogonal by Löwdin's method, and our own script averages over energy, so counts and shares are approximate.", "A shell's centre is the mean energy of the middle 80% of its filled states, over all its element's atoms, and its marks are the means around their 10% and 90% points. Its count includes its share of the bonds, so a formally empty shell has one too.", "What a shell has below the lowest energy that is counted, as in the 2s bands of N, O and F, is left out, so its count can be short.", "Energies are from the valence-band top, and states are counted down to −12 eV, or −17 for In 5s. A shell may have gaps between its marks, so its centre is a mean and needn't be a level. Weight in a distant band can pull a mark far out, and the centre too.", "The shares of the highest filled and the lowest empty state are means over any states that are degenerate with them. Those within 0.3 eV can differ, since a flatter band nearby can outweigh that state.", "The empty d shell of Ca is projected on for the shares, and not for the counts.", "The d shell of Ca is wide enough to take in part of the neighbours' states, so its weight in the filled states can be too high.", "These states are calculated without spin–orbit coupling, which would split In 5p.", "The remaining notes are on the crystal's structure and ground state.", "The gap in r²SCAN is typically 20 to 30% too narrow, by our tests."], "caution": "Some of these results are doubtful; see the notes after them.", "structure": {"origin_choice": 2, "cell": {"a": 4.066, "c": 12.291}, "sites": [["Ca", "2c", 0.25, 0.25, 0.1004], ["Ca", "2c", 0.25, 0.25, 0.3775], ["In", "2c", 0.25, 0.25, 0.7568], ["O", "2c", 0.25, 0.25, 0.9268], ["O", "4f", 0.75, 0.25, 0.2712], ["F", "2c", 0.25, 0.25, 0.5573]], "relaxed_in": "r²SCAN", "starting_structure": "a calculated one from the Open Quantum Materials Database"}, "values": {"filled_shells": {"In 5s": {"electrons_per_atom": 0.5, "centre_eV": -5.46, "lower_mark_eV": -7.0, "upper_mark_eV": -3.7}, "In 5p": {"electrons_per_atom": 0.7, "centre_eV": -3.51, "lower_mark_eV": -5.0, "upper_mark_eV": -2.0}, "O 2p": {"electrons_per_atom": 5.2, "centre_eV": -2.08, "lower_mark_eV": -4.2, "upper_mark_eV": -1.1}, "F 2p": {"electrons_per_atom": 5.8, "centre_eV": -4.12, "lower_mark_eV": -4.8, "upper_mark_eV": -3.3}}, "shares_within_0.3_eV_of_the_valence_band_top_percent": {"O 2p": 90, "In 5p": 1, "the rest": 9}, "shares_within_0.3_eV_of_the_conduction_band_bottom_percent": {"In 5s": 12, "O 2p": 7, "Ca 3d": 5, "F 2p": 1, "the rest": 75}, "shares_of_the_highest_filled_state_percent": {"O 2p": 91, "the rest": 9}, "shares_of_the_lowest_empty_state_percent": {"In 5s": 12, "O 2p": 4, "Ca 3d": 3, "F 2p": 1, "the rest": 80}}, "ground_state": {"method": "r²SCAN", "program": "our DFT code", "energy_above_hull_meV_per_atom": 210, "magnetic_order": "none"}, "notes_on_the_results": {"notes": ["The rest of the states lies in shells that aren't named, such as most elements' outer s, or in no orbital, as between the atoms. At the conduction-band bottom it is so large that the named shells are a poor description. Most metals' empty p shells aren't projected on, so their neighbours' counts and shares take in part of that weight."]}, "run_times": {"this_property": ["Our DFT code, r²SCAN single point with density of states, 2 runs (14 atoms, 108 k-points, 980-point k-mesh for the density of states): 20 to 27 s each on 16 vCPUs (Intel Xeon).", "Of these, the runs added for the analysis of the shells (methods run: r²SCAN) used 5.3 vCPU-minutes.", "Of these, the runs added for the analysis of the band edges (methods run: r²SCAN) used 7.2 vCPU-minutes.", "A calculation may also rest on runs that weren't added for it."]}}